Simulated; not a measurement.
{"material": "amorphous Hf₄₆Si₃₉La₁₅ oxide", "nominal_atomic_percent": {"Hf": 15.73, "La": 5.13, "O": 65.81, "Si": 13.33}, "how_its_cells_were_made": "The learned potential PET-MAD-S 1.6 cooled 6 melts of about 100 atoms (starting temperature 4100 to 4500 K) at 91 to 99 K/ps, with its pressure corrected to DFT's, to 45% of their starting temperature, and then to 300 K in a few ps. VASP, in r²SCAN+rVV10 without spin, then relaxed each glass's atoms and volume at 0 K. Springs kept the hot anions from pairing. So fast a quench leaves more disorder than a real glass has, and the composition may really crystallise or unmix.", "cell": "Number 3 of 6. One cell's values scatter about the glass's.", "atoms_in_the_cell": {"Hf": 15, "La": 6, "O": 65, "Si": 13}, "structure": {"method": "A learned potential's quench, last relaxed in r²SCAN+rVV10 by our DFT code.", "cubic_cell_side_angstrom": 10.96, "positions_angstrom": {"Hf": [[6.01, 6.58, 2.08], [3.56, 8.19, 10.59], [5.4, 7.64, 7.29], [10.54, 10.16, 6.0], [3.6, 9.95, 5.95], [8.7, 9.12, 8.63], [1.24, 5.4, 5.49], [6.66, 9.39, 0.55], [6.4, 3.42, 3.29], [9.93, 0.18, 0.58], [7.41, 0.3, 5.29], [7.79, 6.23, 9.56], [3.28, 7.64, 3.63], [3.79, 3.24, 6.03], [9.23, 8.86, 2.83]], "La": [[10.05, 2.38, 8.62], [3.08, 10.79, 2.17], [9.54, 4.73, 2.02], [2.75, 4.63, 1.46], [2.65, 5.34, 8.71], [0.41, 7.95, 0.37]], "O": [[1.71, 6.48, 3.98], [6.95, 1.68, 4.05], [10.29, 8.92, 4.54], [5.06, 1.08, 8.92], [9.32, 3.08, 4.01], [2.1, 9.96, 10.92], [8.72, 10.31, 6.86], [7.51, 4.21, 5.46], [1.95, 3.48, 4.91], [9.19, 2.64, 6.63], [7.58, 9.53, 4.09], [6.51, 3.14, 10.22], [4.75, 3.48, 4.35], [1.64, 9.41, 6.59], [4.09, 4.33, 10.29], [5.2, 3.85, 1.56], [7.37, 7.66, 7.96], [10.8, 9.77, 1.81], [7.5, 4.93, 8.07], [9.0, 4.59, 10.42], [5.4, 3.6, 7.12], [6.58, 0.96, 6.93], [0.46, 0.95, 7.02], [8.64, 1.54, 10.47], [2.39, 0.29, 8.61], [2.6, 6.53, 10.96], [9.97, 1.58, 2.04], [9.87, 7.14, 2.06], [0.75, 3.89, 2.7], [2.71, 2.17, 2.62], [5.26, 7.81, 0.6], [0.34, 5.38, 0.37], [8.3, 10.29, 1.38], [0.25, 4.42, 8.86], [3.05, 5.06, 6.45], [2.84, 8.42, 1.82], [7.78, 8.12, 10.36], [9.39, 0.48, 4.6], [3.91, 7.99, 5.91], [2.29, 2.86, 7.76], [10.49, 8.72, 7.56], [1.15, 6.73, 6.98], [7.12, 10.38, 9.14], [2.92, 9.68, 4.12], [5.49, 10.1, 2.29], [7.28, 5.24, 2.92], [5.84, 6.03, 6.3], [7.66, 2.88, 1.62], [6.13, 0.98, 0.43], [0.6, 1.5, 4.05], [5.45, 10.3, 4.92], [9.99, 9.76, 10.03], [0.62, 1.18, 10.44], [3.33, 1.24, 10.89], [6.44, 5.6, 0.06], [4.42, 7.19, 8.9], [9.86, 6.74, 9.5], [1.8, 8.11, 9.05], [10.22, 4.91, 5.54], [4.75, 10.04, 10.61], [4.11, 6.07, 2.62], [5.11, 9.78, 7.51], [7.33, 8.08, 2.06], [5.39, 7.89, 3.7], [3.13, 1.06, 6.19]], "Si": [[2.0, 1.32, 7.38], [9.99, 1.62, 3.63], [10.42, 5.27, 9.98], [6.03, 0.06, 8.11], [7.33, 2.14, 0.24], [4.82, 0.69, 10.44], [1.53, 2.73, 3.54], [1.09, 8.22, 7.61], [9.1, 3.76, 5.52], [5.54, 4.21, 10.96], [2.02, 0.43, 10.17], [6.01, 9.39, 3.64], [6.56, 4.67, 6.77]]}}, "density": {"method": "The volume that VASP's r²SCAN+rVV10 gave after the learned potential's quench.", "known_error": "It was 4% from the measured density (root mean square) in 45 oxide glasses and dense films.", "g_per_cm3": 6.2}, "thermal_conductivity": {"method": "Calculated by the harmonic theory of Allen and Feldman, in r²SCAN+rVV10 without spin, by our plane-wave PAW DFT code. That relaxed the cell's atoms again at its volume, to 0.003 eV/Å, and found its force constants by perturbation theory, at 500 eV and Γ. They were interpolated to 4×4×4 wavevectors, with the long-ranged forces of the Born charges. A mode's diffusivity sums its couplings to the others by the heat flux, and we gave that sum's delta function a Gaussian's standard deviation of 1.2 meV, which is four spacings of the lower half of the modes. The modes have Bose–Einstein statistics, and the structure is frozen at every temperature. Anharmonicity, the long free paths of sound waves, any electrons' heat and a film's interfaces are left out.", "known_error": "It usually reads low, and it failed its check on films. For about 55 bulk oxide glasses at room temperature, it gave a median 0.8 of the measured value, and 0.65 to 1.1 for eight in ten. About a quarter of those were measured as diffusivities, which we multiplied by our own heat capacities. For 19 oxide and nitride films the median was 0.8 too, but that range was 0.5 to 1.6, and it predicted the changes between one laboratory's films no better than assuming none. In–Zn and In–Ga–Zn oxides read 0.45 to 0.75, and no oxide of Hf or Zr could be checked. Other temperatures are nearly unchecked, and the cold values can be much lower still, as Si₃N₄'s was at 100 K.", "at_300_k_w_per_m_k": 0.616, "along_x_y_and_z_at_300_k_w_per_m_k": [0.666, 0.57, 0.61], "by_temperature_w_per_m_k": {"100 K": 0.329, "150 K": 0.438, "200 K": 0.517, "250 K": 0.573, "300 K": 0.616, "400 K": 0.672, "500 K": 0.706, "600 K": 0.728}}, "dielectric_response": {"method": "Perturbation theory in r²SCAN+rVV10 by our DFT code, on a shifted 2×2×2 mesh, with the ions' part from the harmonic modes at Γ. One soft mode can dominate that part in a cell.", "known_error": "These weren't themselves checked against measurements. In 356 oxide cells both constants were a median 2% above those of a method in VASP, whose static constant erred by about 25% against measured oxides. That one was 1.6 to 1.8 times too high for five of nine films with much La or Zr, and only 0.4 to 0.6 of the four highest measured constants, those of Nb₂O₅, SrTa₂O₆, LaLuO₃ and a bismuth borate.", "electronic_dielectric_constant": 3.49, "static_dielectric_constant": 13.3, "mean_born_charges_e": {"Hf": 4.74, "La": 4.15, "O": -2.15, "Si": 3.35}}, "run_times": ["r²SCAN+rVV10 relaxation, perturbation theory with a field and Allen–Feldman sums in our DFT code (99 atoms): 443 s on 16 vCPUs (AMD EPYC)."]}